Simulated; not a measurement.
{"formula": "Ba4CrNb3O12", "space_group": "Im-3m", "property": "band gap", "method": {"name": "HSE06, without phonons or spin–orbit coupling", "program": "dft", "known_error": "In our tests HSE06 and r²SCAN disagreed on which magnets are half-metals, as on Co₂MnSi and Co₂FeSi, and we have no test of one spin's gap against measurement."}, "notes": ["HSE06 exaggerates a metal's splitting of the spins, and can make a half-metal of one that really has no such gap, or no moments.", "The calculation keeps the crystal's symmetry, so it could miss a gap that needs orbitals or charges to order, or atoms to pair.", "Spin–orbit coupling, which is left out, can open a gap in a partly filled 4d or 5d shell.", "An atomic sphere holds only a third to three quarters of a 4d or 5d ion's spin.", "The remaining notes are on the crystal's structure and ground state.", "r²SCAN+U can choose the wrong magnetic order, or give one to a crystal that really has none."], "caution": "The crystal's structure or ground state is in some doubt; see the notes after the results.", "values": {"band_gap_eV": 0.0, "gap_of_one_spin_eV": 4.03, "sizes_of_the_largest_moments_within_atomic_spheres_μB": {"Cr": 2.42, "Nb": 0.3}}, "structure": {"cell": {"a": 8.139}, "sites": [["Ba", "8c", 0.25, 0.25, 0.25], ["Cr", "2a", 0, 0, 0], ["Nb", "6b", 0, 0.5, 0.5], ["O", "12d", 0.25, 0, 0.5], ["O", "12e", 0.2513, 0, 0]], "relaxed_in": "r²SCAN+U (U = 1 eV on Cr)", "starting_structure": "a calculated one from the Alexandria database"}, "ground_state": {"method": "r²SCAN+U", "program": "dft", "energy_above_hull_meV_per_atom": 16, "band_gap_eV": 0.0, "magnetic_order": "ferrimagnetic"}, "notes_on_the_results": {"notes": ["It is a half-metal in HSE06: the majority spin has a gap of 4.03 eV, with the Fermi level about 3.6 eV above the gap's lower edge.", "In r²SCAN+U it is a half-metal too.", "The remaining notes are on the crystal's structure and ground state.", "The lowest calculated mixture of competing phases rests on the fitted energy of Cr, with which that metal's compounds are usually off by 0.1 eV for each of its atoms, and seldom by over 0.3. Alloys and other metal-rich compounds of Cr are left out in r²SCAN+U, and one of them might lower the mixture.", "The ground state's Fermi level lies about 0.9 eV above a gap of about 1.7 eV, with 2 electrons between them for every 20 atoms.", "The crystal comes out as a metal with its U, which suits insulators: a U favours moments, and an order of charges or orbitals that would open a gap can be missed."]}, "run_times": {"this_property": ["HSE06 single point with band energies (20 atoms, 4×4×4 k-mesh, bands at 3 k-points, spin-polarised): 65 s on 16 vCPUs (AMD EPYC).", "HSE06 single point with band energies (20 atoms, 4×4×4 k-mesh, bands at 3 k-points, spin-polarised): 92 s on 32 vCPUs (AMD EPYC).", "PBEsol+U single point, 2 runs (20 atoms, 2×2×2 k-mesh, spin-polarised): 9 to 11 s each on 4 vCPUs (Intel Xeon).", "PBEsol+U search for the lowest filling of the orbitals (20 atoms, 2×2×2 k-mesh, spin-polarised, light settings): 67 s on 4 vCPUs (Intel Xeon).", "Together these used 72 vCPU-minutes."]}}